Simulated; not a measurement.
{"formula": "Rb2Ni(SeO4)2·6H2O", "space_group": "P2_1/c", "property": "effective masses", "method": {"name": "r²SCAN+U without spin–orbit coupling or phonons, as the bare bands' conductivity masses, averaged over each edge's carriers at 300 K", "program": "The DFT code and BoltzTraP2 26.3.1"}, "notes": ["A carrier's mass is the harmonic mean over directions.", "The distance to the next band is the least at one k-point, among the states within 0.1 eV of the edge.", "A density-of-states mass is that of one band with both spins which would hold as many carriers.", "The moments are held in their order, which a real crystal may have lost at 300 K. Another order, even of nearly the same energy, can halve or double a heavy mass.", "Values are capped at 50 mₑ. A heavier mass is only rough, and the interpolation's noise can make it far too light.", "These masses can depend strongly on the U, and with the same U two codes differed by a quarter in one of our tests. Real carriers in such a crystal may hop as small polarons, which are left out.", "Coordinates of k are in the reciprocal axes of the conventional cell.", "The remaining notes are on the crystal's structure and ground state.", "In our tests on oxides of divalent Mn or Ni, the gap in r²SCAN with a U was mostly too narrow, by up to 1.8 eV.", "r²SCAN+U can choose the wrong magnetic order, or give one to a crystal that really has none."], "caution": "Some of these results are doubtful; see the notes after them.", "values": {"electron_mass_mₑ": 0.62, "electron_masses_by_direction_mₑ": {"at 6° from a": 0.6, "at 6° from the normal to the ab plane": 0.61, "along b": 0.63}, "electron_density_of_states_mass_mₑ": 0.53, "effective_density_of_conduction_states_at_300_K_per_cm3": 9.7e+18, "conduction_bottom_at": "Γ", "distance_to_the_next_conduction_band_of_its_spin_eV": 0.5, "distance_to_the_conduction_bottom_of_the_other_spin_eV": 0.01, "hole_mass_mₑ": 8.6, "hole_masses_by_direction_mₑ": {"at 4° from a": 3.5, "at 4° from the normal to the ab plane": 18, "along b": "over 50"}, "hole_density_of_states_mass_mₑ": 5.4, "effective_density_of_valence_states_at_300_K_per_cm3": 3.1e+20, "valence_top_at": "zone-boundary point k = (0.5, 0, 0)", "distance_to_the_next_valence_band_of_its_spin_eV": 0.0, "distance_to_the_valence_top_of_the_other_spin_eV": 0.33}, "structure": {"cell": {"a": 6.348, "b": 12.548, "c": 9.255, "beta": 105.22}, "sites": [["Rb", "4e", 0.343, 0.1553, 0.6359], ["Ni", "2a", 0, 0, 0], ["H", "4e", 0.0018, 0.6821, 0.6432], ["H", "4e", 0.0715, 0.5932, 0.7659], ["H", "4e", 0.0911, 0.1246, 0.2401], ["H", "4e", 0.3121, 0.0883, 0.2051], ["H", "4e", 0.3355, 0.5543, 0.4052], ["H", "4e", 0.3227, 0.6379, 0.5269], ["Se", "4e", 0.2693, 0.6369, 0.0945], ["O", "4e", 0.0269, 0.1078, 0.8339], ["O", "4e", 0.0378, 0.6802, 0.124], ["O", "4e", 0.1606, 0.1104, 0.1592], ["O", "4e", 0.2233, 0.5643, 0.9417], ["O", "4e", 0.294, 0.5625, 0.4995], ["O", "4e", 0.4029, 0.5627, 0.2364], ["O", "4e", 0.4252, 0.7395, 0.0811]], "relaxed_in": "r²SCAN+U (U = 2.4 eV on Ni)", "starting_structure": "a measured one from the Crystallography Open Database"}, "ground_state": {"method": "r²SCAN+U", "program": "dft", "energy_above_hull_meV_per_atom": 0, "magnetic_order": "ferromagnetic", "kind_of_order_is_decided_in_this_method": false}, "notes_on_the_results": {"notes": ["Holes, whose edge lies at the zone-boundary point k = (0.5, 0, 0): 3.50 mₑ at 4° from a, 17.8 at 4° from the normal to the ab plane and 190 along b, with a harmonic mean of 8.64. Their density-of-states mass, that of one band with both spins which would hold as many carriers as all their valleys do, is 5.36 mₑ. At the edge's own wavevector, the next band of its spin lies 0.01 eV lower. Among the states within 0.1 eV of the edge, that vertical distance falls to zero. The other spin's edge lies about 0.33 eV lower.", "The remaining notes are on the crystal's structure and ground state.", "The magnetic order is undecided, since the lowest states are too close to rank with confidence."], "on_the_method": {"known_error": "We have no test on magnets or on bands as narrow as its holes', whose masses depend strongly on the functional and the U, and whose real carriers often hop as small polarons."}}, "run_times": {"this_property": ["r²SCAN+U single point with band energies, 6 runs (62 atoms, 63 k-points, spin-polarised): from 68 s (bands at 49 k-points) to 4.3 min (bands at 320 k-points) on 16 vCPUs (AMD EPYC), summing to 17 min.", "BoltzTraP2, band interpolation and Boltzmann transport (62 atoms, 10 bands, 439 irreducible k-points): 16 s on 4 vCPUs (AMD EPYC).", "Together these used 4.4 vCPU-hours."]}}